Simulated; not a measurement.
{"formula": "Y(SeH)Se", "space_group": "Pmn2_1", "property": "electric field gradients and quadrupole couplings", "method": {"name": "r²SCAN+rVV10", "program": "dft", "known_error": "In our tests on 74 crystals, 83 quadrupole couplings of various elements lay typically 10% from the measured ones, and within 25% four times in five, though small ones can be far off."}, "notes": ["The gradients are for atoms at rest. Vzz is the tensor's principal value of largest size. A coupling is the size of eQVzz/h, for the isotope's tabulated quadrupole moment Q (Stone, IAEA, INDC(NDS)-0833, 2021). A site's number counts its element's sites in the structure's order.", "Our tests had no ²H.", "The remaining notes are on the crystal's structure and ground state.", "The gap in r²SCAN+rVV10 is typically 20 to 30% too narrow, by our tests."], "values": {"sites": {"Y": {"Vzz_1e21_V_per_m2": 2.18, "asymmetry": 0.27}, "H": {"Vzz_1e21_V_per_m2": 1.7, "asymmetry": 0.0, "Vzz_axis": "towards a neighbouring Se", "isotope": "2H", "quadrupole_coupling_size_MHz": 0.117, "highest_NQR_line_MHz": 0.088}, "Se1": {"Vzz_1e21_V_per_m2": -1.57, "asymmetry": 0.7}, "Se2": {"Vzz_1e21_V_per_m2": 34.8, "asymmetry": 0.01}}}, "structure": {"cell": {"a": 4.153, "b": 8.252, "c": 5.63}, "sites": [["Y", "2a", 0, 0.1354, 0], ["H", "2a", 0, 0.5905, 0.2795], ["Se", "2a", 0, 0.11, 0.5013], ["Se", "2a", 0, 0.6247, 0.5362]], "relaxed_in": "r²SCAN+rVV10", "starting_structure": "a calculated one from the Alexandria database"}, "ground_state": {"method": "r²SCAN+rVV10", "program": "dft", "energy_above_hull_meV_per_atom": 37, "magnetic_order": "none"}, "notes_on_the_results": {"notes": ["Among the atoms of H, Vzz lies along 2 different directions."]}, "run_times": {"this_property": ["r²SCAN+rVV10 single point with electric field gradients (8 atoms, 210 k-points): 35 s on 4 vCPUs (Intel Xeon)."]}}